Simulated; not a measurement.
{"formula": "Sr2MgZn", "space_group": "P4/mmm", "property": "Bader charges", "method": {"name": "r²SCAN, with Bader's analysis of the density", "program": "our DFT code", "known_error": "In our tests on over 100 crystals, our DFT code's and VASP's mean charges of an element differed by 0.01 e in the median, and by about 0.3 e at most, in perchlorates, where our DFT code's match a calculation with all the electrons."}, "notes": ["A Bader charge is not an oxidation state: in a salt it's usually smaller, and in an alloy it also counts how the atoms share the space.", "Our own script averages the atoms' charges, and gives any maximum of the density on a bond between two like atoms of a non-metal or metalloid to those atoms.", "Electrons between the atoms, as in an electride, count as an atom's unless the density has a maximum there."], "values": {"mean_charges_e": {"Sr": 1.18, "Mg": -0.94, "Zn": -1.41}, "mean_basin_volumes_Å3": {"Sr": 23.8, "Mg": 44.5, "Zn": 39.4}}, "structure": {"cell": {"a": 3.962, "c": 8.382}, "sites": [["Sr", "2g", 0, 0, 0.2753], ["Mg", "1c", 0.5, 0.5, 0], ["Zn", "1d", 0.5, 0.5, 0.5]], "relaxed_in": "r²SCAN", "starting_structure": "a calculated one from the Alexandria database"}, "ground_state": {"method": "r²SCAN", "program": "our DFT code", "energy_above_hull_meV_per_atom": 39, "magnetic_order": "none"}, "run_times": {"this_property": ["Our DFT code, r²SCAN single point with Bader charges (4 atoms, 1,620 k-points): 17 s on 4 vCPUs (AMD EPYC)."]}}